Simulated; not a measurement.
{"formula": "KBe2GaF8", "space_group": "C2/m", "property": "refractive index and optical absorption", "method": {"name": "r²SCAN by independent particles, moved to HSE06's gap, without excitons, local fields, phonons or spin–orbit coupling", "program": "dft", "known_error": "In our tests on 54 crystals with direct gaps over 1.2 eV, it missed the refractive index measured below the gap by 3% on average, while Abbe numbers were about a quarter too high, and absorption near the edge was often only half the measured."}, "notes": ["The onsets rest on HSE06's gap, which is too narrow in such halides, and leave out excitons, which lower a real edge and so take back part of that error. In our tests on five, that gap lay from 1.5 eV under the measured edge of absorption to 0.3 above it.", "The remaining notes are on the crystal's structure and ground state.", "The gap of a halide in r²SCAN is typically 25 to 35% too narrow, by our tests."], "values": {"refractive_index_at_long_wavelengths": 1.36, "electronic_permittivity": 1.84, "refractive_index_at_589_nm": 1.36, "birefringence_at_long_wavelengths": 0.007, "birefringence_at_589_nm": 0.007, "abbe_number": 120, "onset_of_direct_absorption_at_1_per_μm_eV": 8.77, "onset_above_band_gap_eV": 0.15, "onset_of_direct_absorption_at_10_per_μm_eV": 9.99, "direct_absorption_at_589_nm_per_μm": 0, "efficiency_of_an_ideal_solar_cell_0.5_μm_thick_by_direct_absorption_percent": 0.0}, "structure": {"cell": {"a": 7.966, "b": 5.179, "c": 7.714, "beta": 94.73}, "sites": [["K", "2a", 0, 0, 0], ["Be", "4i", 0.3716, 0, 0.7045], ["Ga", "2c", 0, 0, 0.5], ["F", "4i", 0.2337, 0, 0.5471], ["F", "4i", 0.3119, 0, 0.8804], ["F", "8j", 0.0158, 0.2537, 0.3249]], "relaxed_in": "r²SCAN", "starting_structure": "a calculated one from the Alexandria database"}, "ground_state": {"method": "r²SCAN", "program": "dft", "energy_above_hull_meV_per_atom": 17, "magnetic_order": "none"}, "notes_on_the_results": {"notes": ["Every transition is moved up by 1.47 eV, which makes the least direct gap 8.70 eV, as in HSE06. The band gap in HSE06 is 8.62 eV, and without phonons nothing is absorbed between the two.", "The transition across r²SCAN's least direct gap, at Γ, is weak: its Kane energy 2|p|²/m is 0.45 eV, as a mean over polarisations. The first transition at that point whose mean Kane energy is 1 eV or more lies 0.94 eV higher.", "Some polarisation reaches 1 per μm at 8.72 eV, and at 9.24 eV all of them do, a spread of 0.52 eV. The first polarisation lies along b and the last at 14° from c, 90° apart.", "Up to 16 eV, the mean ε₂, smoothed by 0.1 eV, has peaks of 0.66 at 11.2 eV and 1.3 at 14.5 eV."]}, "run_times": {"this_property": ["HSE06 single point with band energies (12 atoms, 36 k-points, bands at 4 k-points): 13 s on 16 vCPUs (Intel Xeon).", "r²SCAN single point with independent-particle optics (12 atoms, 108 k-points, 81 bands, k·p interpolation between the k-points): 41 s on 4 vCPUs (Intel Xeon).", "r²SCAN single point with independent-particle optics (12 atoms, 108 k-points, 1 k-point for the optics, 27 empty bands): 15 s on 4 vCPUs (Intel Xeon).", "Together these used 7.2 vCPU-minutes."]}}